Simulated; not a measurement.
{"formula": "KTaB2O6", "space_group": "Pmn2_1", "property": "electronic permittivity and Born charges", "method": {"name": "HSE06 perturbation theory, with the ions held, on the structure from r²SCAN", "program": "dft", "known_error": "In our tests of HSE06 on 19 crystals without moments, the electronic permittivity was typically 2% from the measured one, and at worst 35% too low."}, "notes": ["Those differ slightly, which adds to the error of any difference between the runs, and can by itself fail a check.", "The indices and the reflectance, at normal incidence, hold well below the gap and above the vibrations, and the polarisability is by Clausius and Mossotti's relation. A single permittivity is a mean over directions, and the single index and the reflectance follow from the mean electronic permittivity. The principal indices are listed lowest first, and the birefringence is their spread.", "Tensors have x along a and y in the plane of a and b, and a Born tensor is that of the atom at its site's listed position, with a row for each direction of the field. An element's sites are numbered in the structure's order.", "The structure's stability wasn't tested in HSE06.", "The values leave out spin–orbit coupling.", "The remaining notes are on the crystal's structure and ground state.", "In a wide-gap oxide of Ti, V, Nb, Ta, Mo or W, the gap in r²SCAN is typically 0 to 15% below the measured edge of absorption, by our tests."], "caution": "Some of these results are doubtful; see the notes after them.", "structure": {"cell": {"a": 7.429, "b": 3.91, "c": 9.285}, "sites": [["K", "2a", 0, 0.0279, 0], ["Ta", "2a", 0, 0.3125, 0.3923], ["B", "4b", 0.1661, 0.5156, 0.6808], ["O", "2a", 0, 0.5433, 0.7513], ["O", "2a", 0, 0.8414, 0.3929], ["O", "4b", 0.1833, 0.3617, 0.5509], ["O", "4b", 0.191, 0.3407, 0.2478]], "relaxed_in": "r²SCAN", "starting_structure": "a calculated one from the Materials Project"}, "values": {"electronic_permittivity": 2.92, "refractive_index": 1.71, "principal_refractive_indices": [1.698, 1.707, 1.718], "birefringence": 0.021, "reflectance_below_the_gap": 0.068, "electronic_polarisability_Å3_per_formula_unit": 12.5, "electronic_permittivity_tensor": [[2.88, 0, 0], [0, 2.95, 0], [0, 0, 2.91]], "born_charges_e": [{"site": "K", "mean": 1.23, "tensor": [[1.3, 0, 0], [0, 1.15, 0.1], [0, 0.05, 1.25]]}, {"site": "Ta", "mean": 6.71, "tensor": [[5.83, 0, 0], [0, 7.97, 0.04], [0, 0.05, 6.34]]}, {"site": "B", "mean": 2.46, "tensor": [[3.24, 0.75, 0.6], [0.27, 1.21, 0.6], [0.61, 1.23, 2.92]]}, {"site": "O1", "mean": -1.66, "tensor": [[-2.83, 0, 0], [0, -0.72, -0.13], [0, -0.34, -1.43]]}, {"site": "O2", "mean": -2.74, "tensor": [[-1.05, 0, 0], [0, -6.02, 0.01], [0, 0.08, -1.16]]}, {"site": "O3", "mean": -2.01, "tensor": [[-1.81, -0.26, -0.91], [-0.03, -1.23, -0.45], [-0.86, -0.77, -2.99]]}, {"site": "O4", "mean": -2.22, "tensor": [[-3.05, -0.66, 1.63], [-0.37, -1.18, 0.24], [1.67, 0.53, -2.43]]}]}, "ground_state": {"method": "r²SCAN", "program": "dft", "energy_above_hull_meV_per_atom": 13, "magnetic_order": "none"}, "notes_on_the_results": {"notes": ["The field's k-mesh was a little too coarse. So HSE06's response is corrected by two thirds of the change that r²SCAN shows from that mesh to a converged one, since HSE06's electronic permittivity changed by about that share in our tests. Uncorrected, the mean electronic permittivity is 2.89."]}, "run_times": {"this_property": ["HSE06 single point (20 atoms, 8 k-points): 10 s on 16 vCPUs (AMD EPYC).", "HSE06 DFPT permittivity and Born charges with their ground state (20 atoms, 8 k-points): 3.8 min on 16 vCPUs (AMD EPYC).", "r²SCAN DFPT permittivity and Born charges with their ground state (20 atoms, 8 k-points): 1.8 min on 4 vCPUs (Intel Xeon).", "r²SCAN DFPT permittivity and Born charges with their ground state (20 atoms, 40 k-points, further k-points of its own for the field's response): 1.8 min on 4 vCPUs (Intel Xeon Platinum 8259CL).", "Together these used 77 vCPU-minutes."]}}